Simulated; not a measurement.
{"material": "amorphous SiO₂/largely crystalline HfO₂ with an oxide layer of 50% Be and 50% Ge", "family": "dipole layers between amorphous silica and largely crystalline hafnia", "design": {"dopant": "Be", "codopant": "Ge", "share": 50}, "added_cations_1e14_per_cm2": {"Be": 3.63, "Ge": 3.63}, "method": "Learned potentials made this structure. NEP89 quenched the two films, and PET-MAD relaxed them, and then, with every mass set to 25 u, melted the middle of the stack at 5000 K, held it at 3200 K for 4.5 ps, cooled it to 1400 K in 9 ps and then to 100 K, and relaxed it. r²SCAN at 500 eV (PAW, Γ point, dipole correction) then relaxed it for up to 12 steps, towards 0.12 eV/Å. Atoms tagged 0 stayed where the potentials put them, and those tagged 2 moved as one body. The undoped stacks' and crystalline oxides' values were calculated beforehand in the DFT code, with the same PAW files. A threshold shift is the vacuum step of a blank, which is the same stack with a layer of HfO₂, less this stack's.", "check_against_measurements": "This method missed its check: for six elements, differences between mean shifts were 0.32 V off, where 0.25 was allowed and predicting no change gives 0.44. That supports a large change's direction, and not its size. The other quantities are unchecked. No measured shift was compared for Be. No measured shift was compared for Ge.", "limits": "There is no silicon channel, gate metal or fixed charge, and the layer was put at the interface by hand. The potentials have no explicit long-range electrostatics. PET-MAD's energies favour large dipoles more than r²SCAN's do, so it probably exaggerates differences between layers. The slab's free faces can set its gap. The melt's height is fixed by an assumed volume for each oxide, which the added thickness mostly repeats.", "note": "This is one small glass. Its step scatters from glass to glass by 0.6 to 1.2 V, depending on the layer, so only the mean of many is a prediction. A state's shares are as the DFT code divides it among the atoms, and another division would give other shares.", "zero_of_the_shifts": "The blank only adds HfO₂ to HfO₂, which should shift nothing, yet its vacuum step lies 0.26 ± 0.05 V from that of the stack with no layer, for an unknown cause. So the zero of these shifts is unsure by about that much, and those from the blank were mostly more negative than the measured ones.", "threshold_shift_of_all_cells_V": {"mean": 0.158, "standard_error": 0.072, "cells": 126, "mean_from_the_stack_with_no_layer": 0.423}, "r2SCAN": {"vacuum_step_hafnia_less_silica_eV": -1.35, "slab_gap_eV": 4.433, "highest_filled_state_shares": {"Si": 0.0, "O": 0.94, "Hf": 0.05, "Ge": 0.0, "Be": 0.0}, "lowest_empty_state_shares": {"Si": 0.0, "O": 0.42, "Hf": 0.53, "Ge": 0.04, "Be": 0.0}, "threshold_shift_V": -0.123, "largest_force_left_eV_per_angstrom": 0.07, "dopants": {"Be": {"effective_coordination_number": 3.06, "oxygen_bond_angstrom": 1.557, "share_of_its_oxygens_on_Si": 0.64, "share_of_its_oxygens_on_Hf": 0.36}, "Ge": {"effective_coordination_number": 4.19, "oxygen_bond_angstrom": 1.776, "share_of_its_oxygens_on_Si": 0.19, "share_of_its_oxygens_on_Hf": 0.75}}, "Si_O_Si_bridges": 41, "oxygens_on_one_Si": 14, "O_O_bonds": 0}, "structure_from_the_learned_potentials": {"cell_angstrom": [10.5, 10.5, 28.0], "elements": "Si Si O O O O O Si O O Si O O O Si O O O Si O O Si Si O O O O Si O O O O Si O Si O Si O Si O O O O O Si O Si Si Si O O Si Si O O O O O O Si O O O O O Si O Si Si O Si O O O O Hf O Hf Hf Hf O O O O O O Hf Hf Hf O O O Hf Hf Hf O O O O O Hf O O O O Hf Hf O O Hf O Hf O O O Hf Hf O O O Hf Hf O O Hf O Hf Hf O Hf O Hf O O O O O O O O O O O O Ge O Be Ge O O O O Be Be Ge O O Ge O O O O Be O", "tags": "00011101010000001100100100011011000111101101111110000000010110110001011022212212211211211212211211212222111122221212121212111122212211111111222211111111111111111111", "positions_angstrom": [[7.484, 8.54, 6.026], [7.099, 0.85, 6.015], [1.597, 6.34, 5.684], [6.192, 1.072, 17.049], [5.682, 4.395, 12.129], [8.645, 0.321, 11.239], [4.735, 9.194, 8.693], [1.685, 8.654, 11.449], [6.748, 2.186, 5.149], [0.696, 0.766, 10.597], [2.865, 2.581, 6.152], [6.34, 3.605, 7.259], [8.898, 7.745, 6.073], [1.711, 3.65, 5.715], [1.023, 4.974, 6.326], [5.766, 0.5, 6.915], [0.651, 3.373, 15.005], [8.311, 4.86, 11.764], [5.43, 6.338, 5.79], [4.28, 2.982, 5.511], [6.646, 2.179, 11.052], [6.027, 9.98, 8.165], [9.657, 0.68, 7.845], [9.952, 2.911, 11.197], [5.428, 6.012, 7.405], [2.886, 7.628, 7.641], [1.308, 4.886, 7.928], [1.442, 2.022, 15.438], [1.55, 6.387, 10.109], [9.919, 5.189, 6.134], [6.666, 0.146, 9.494], [0.47, 5.158, 12.165], [6.574, 5.019, 8.042], [10.076, 2.051, 8.64], [5.82, 3.424, 5.718], [1.76, 3.088, 9.913], [7.03, 0.583, 11.013], [1.766, 1.222, 14.127], [1.827, 5.902, 11.655], [6.456, 7.503, 5.36], [3.301, 1.073, 10.156], [9.911, 4.985, 9.73], [7.07, 8.876, 7.575], [3.19, 5.161, 11.73], [5.887, 3.602, 10.686], [6.604, 4.62, 9.612], [9.766, 4.52, 11.276], [6.5, 1.09, 15.433], [9.914, 10.157, 10.52], [3.097, 2.569, 7.751], [2.08, 8.963, 5.555], [1.762, 10.338, 6.385], [2.645, 7.499, 6.036], [8.332, 1.097, 7.035], [2.472, 10.2, 7.829], [7.482, 9.965, 5.215], [10.321, 6.966, 8.085], [2.516, 8.806, 10.054], [4.007, 6.961, 5.347], [0.559, 5.837, 8.988], [2.188, 9.971, 12.27], [2.395, 1.121, 5.631], [9.554, 10.002, 8.953], [4.468, 3.334, 9.935], [0.201, 0.15, 6.715], [9.241, 6.435, 6.963], [7.943, 5.784, 7.655], [0.364, 2.31, 10.03], [3.154, 8.936, 8.563], [0.075, 8.832, 11.137], [3.211, 2.484, 9.388], [5.884, 4.93, 5.062], [5.593, 4.262, 20.921], [5.595, 7.763, 20.914], [8.12, 0.769, 21.115], [2.786, 5.963, 17.674], [8.117, 7.767, 21.112], [4.336, 0.762, 22.498], [5.407, 0.53, 18.847], [9.586, 4.265, 22.51], [2.866, 7.759, 21.105], [2.896, 2.266, 16.273], [4.066, 4.301, 17.308], [0.346, 0.775, 20.917], [5.933, 2.38, 14.676], [1.481, 6.076, 19.305], [4.338, 4.26, 22.504], [8.052, 2.42, 17.561], [7.278, 5.534, 13.252], [5.626, 2.514, 22.878], [9.508, 2.64, 19.032], [0.342, 4.263, 20.927], [9.586, 7.766, 22.499], [4.858, 3.775, 15.457], [10.411, 4.497, 18.815], [3.187, 2.508, 22.933], [6.745, 5.982, 19.278], [9.532, 6.22, 18.684], [0.378, 9.517, 22.861], [8.722, 5.046, 14.484], [1.754, 9.513, 21.394], [0.344, 7.761, 20.917], [2.87, 0.766, 21.108], [3.187, 9.51, 22.919], [8.937, 0.432, 17.786], [0.14, 0.879, 18.746], [5.666, 4.341, 18.763], [10.211, 8.598, 16.869], [8.436, 6.021, 22.932], [9.59, 0.766, 22.502], [5.597, 0.773, 20.919], [1.75, 2.513, 21.407], [1.628, 4.234, 17.665], [5.626, 9.514, 22.866], [0.613, 6.128, 15.62], [7.002, 6.015, 21.404], [9.471, 10.161, 15.814], [8.118, 4.266, 21.124], [4.278, 2.363, 18.84], [3.188, 6.015, 22.93], [5.648, 7.84, 18.787], [7.005, 9.517, 21.402], [1.656, 2.243, 19.157], [2.887, 9.336, 14.883], [0.307, 7.765, 18.725], [6.839, 2.544, 19.263], [4.335, 7.76, 22.494], [1.75, 6.01, 21.406], [8.439, 9.516, 22.93], [1.403, 7.999, 15.577], [0.376, 6.017, 22.878], [7.002, 2.516, 21.409], [1.964, 7.805, 17.506], [3.702, 3.994, 14.006], [4.35, 9.437, 18.603], [0.986, 9.626, 19.263], [4.288, 6.229, 18.865], [6.8, 9.513, 19.298], [8.125, 1.35, 15.542], [0.436, 9.467, 14.54], [8.438, 2.515, 22.938], [5.626, 6.014, 22.87], [0.378, 2.512, 22.881], [2.866, 4.262, 21.121], [10.103, 4.692, 15.471], [5.811, 5.542, 14.831], [4.118, 4.469, 12.65], [5.049, 7.025, 15.426], [5.123, 8.198, 14.091], [3.373, 6.632, 15.747], [9.424, 4.003, 16.98], [7.267, 7.436, 12.894], [4.36, 9.51, 14.628], [2.29, 0.505, 11.091], [6.772, 9.017, 13.549], [8.066, 9.32, 14.681], [1.905, 7.374, 12.406], [2.841, 2.867, 17.95], [6.393, 10.115, 12.173], [0.559, 1.134, 16.561], [5.878, 7.622, 16.802], [6.603, 3.831, 17.062], [1.82, 10.214, 13.942], [5.688, 10.358, 14.746]]}, "structure_after_r2SCAN": {"cell_angstrom": [10.5, 10.5, 28.0], "elements": "Si Si O O O O O Si O O Si O O O Si O O O Si O O Si Si O O O O Si O O O O Si O Si O Si O Si O O O O O Si O Si Si Si O O Si Si O O O O O O Si O O O O O Si O Si Si O Si O O O O Hf O Hf Hf Hf O O O O O O Hf Hf Hf O O O Hf Hf Hf O O O O O Hf O O O O Hf Hf O O Hf O Hf O O O Hf Hf O O O Hf Hf O O Hf O Hf Hf O Hf O Hf O O O O O O O O O O O O Ge O Be Ge O O O O Be Be Ge O O Ge O O O O Be O", "tags": "00011101010000001100100100011011000111101101111110000000010110110001011022212212211211211212211211212222111122221212121212111122212211111111222211111111111111111111", "positions_angstrom": [[7.484, 8.54, 6.026], [7.099, 0.85, 6.015], [1.597, 6.34, 5.684], [6.046, 1.417, 16.876], [5.595, 4.471, 12.071], [8.606, 0.378, 11.228], [4.735, 9.194, 8.693], [1.664, 8.724, 11.437], [6.748, 2.186, 5.149], [0.659, 0.818, 10.603], [2.865, 2.581, 6.152], [6.34, 3.605, 7.259], [8.898, 7.745, 6.073], [1.711, 3.65, 5.715], [1.023, 4.974, 6.326], [5.766, 0.5, 6.915], [0.537, 3.637, 14.792], [8.25, 4.928, 11.71], [5.43, 6.338, 5.79], [4.28, 2.982, 5.511], [6.633, 2.258, 11.012], [6.027, 9.98, 8.165], [9.657, 0.68, 7.845], [9.919, 2.953, 11.207], [5.428, 6.012, 7.405], [2.886, 7.628, 7.641], [1.308, 4.886, 7.928], [1.34, 2.296, 15.235], [1.453, 6.474, 10.105], [9.919, 5.189, 6.134], [6.671, 0.21, 9.448], [0.41, 5.226, 12.146], [6.574, 5.019, 8.042], [10.076, 2.051, 8.64], [5.82, 3.424, 5.718], [1.736, 3.121, 9.914], [7.004, 0.668, 10.958], [1.723, 1.48, 13.946], [1.757, 5.988, 11.637], [6.456, 7.503, 5.36], [3.282, 1.106, 10.139], [9.897, 4.964, 9.702], [7.07, 8.876, 7.575], [3.149, 5.299, 11.594], [5.844, 3.655, 10.657], [6.578, 4.666, 9.607], [9.71, 4.562, 11.262], [6.342, 1.352, 15.255], [9.882, 10.208, 10.526], [3.097, 2.569, 7.751], [2.08, 8.963, 5.555], [1.762, 10.338, 6.385], [2.645, 7.499, 6.036], [8.332, 1.097, 7.035], [2.472, 10.2, 7.829], [7.482, 9.965, 5.215], [10.321, 6.966, 8.085], [2.509, 8.816, 10.051], [4.007, 6.961, 5.347], [0.54, 5.833, 8.977], [2.174, 10.055, 12.228], [2.395, 1.121, 5.631], [9.54, 10.013, 8.96], [4.431, 3.379, 9.915], [0.201, 0.15, 6.715], [9.241, 6.435, 6.963], [7.943, 5.784, 7.655], [0.333, 2.36, 10.034], [3.154, 8.936, 8.563], [0.049, 8.893, 11.15], [3.182, 2.514, 9.379], [5.884, 4.93, 5.062], [5.392, 4.633, 20.719], [5.394, 8.134, 20.712], [7.92, 1.14, 20.913], [2.624, 6.309, 17.498], [7.917, 8.138, 20.91], [4.136, 1.133, 22.296], [5.205, 0.877, 18.651], [9.385, 4.636, 22.308], [2.666, 8.13, 20.903], [2.77, 2.598, 16.106], [3.912, 4.653, 17.157], [0.145, 1.146, 20.715], [5.762, 2.63, 14.488], [1.297, 6.422, 19.106], [4.137, 4.631, 22.302], [7.885, 2.741, 17.375], [7.146, 5.67, 13.13], [5.426, 2.885, 22.676], [9.329, 2.966, 18.851], [0.141, 4.634, 20.725], [9.386, 8.137, 22.297], [4.651, 3.968, 15.324], [10.24, 4.832, 18.621], [2.986, 2.879, 22.731], [6.573, 6.353, 19.072], [9.364, 6.548, 18.468], [0.177, 9.888, 22.659], [8.584, 5.274, 14.363], [1.554, 9.884, 21.192], [0.143, 8.132, 20.714], [2.67, 1.136, 20.906], [2.987, 9.881, 22.717], [8.794, 0.76, 17.578], [-0.025, 1.226, 18.546], [5.525, 4.704, 18.561], [10.038, 8.897, 16.67], [8.236, 6.392, 22.73], [9.389, 1.137, 22.299], [5.396, 1.144, 20.717], [1.55, 2.884, 21.205], [1.467, 4.583, 17.463], [5.425, 9.884, 22.664], [0.461, 6.407, 15.447], [6.802, 6.386, 21.201], [9.328, 10.446, 15.613], [7.917, 4.637, 20.922], [4.1, 2.705, 18.66], [2.987, 6.386, 22.727], [5.463, 8.195, 18.578], [6.804, 9.888, 21.2], [1.478, 2.609, 18.962], [2.775, 9.59, 14.781], [0.13, 8.109, 18.521], [6.669, 2.912, 19.067], [4.134, 8.131, 22.291], [1.549, 6.381, 21.204], [8.238, 9.887, 22.728], [1.249, 8.28, 15.386], [0.176, 6.388, 22.676], [6.802, 2.887, 21.207], [1.792, 8.135, 17.313], [3.515, 4.195, 13.87], [4.162, 9.788, 18.385], [0.812, 9.974, 19.064], [4.104, 6.603, 18.699], [6.606, 9.876, 19.089], [7.964, 1.603, 15.32], [0.316, 9.777, 14.354], [8.238, 2.886, 22.735], [5.425, 6.385, 22.668], [0.178, 2.883, 22.678], [2.666, 4.632, 20.919], [10.002, 4.951, 15.294], [5.614, 5.748, 14.642], [4.043, 4.595, 12.531], [4.867, 7.234, 15.225], [4.985, 8.431, 13.911], [3.18, 6.906, 15.543], [9.3, 4.282, 16.79], [7.156, 7.567, 12.764], [4.245, 9.752, 14.491], [2.252, 0.58, 11.064], [6.663, 9.139, 13.424], [7.941, 9.5, 14.54], [1.834, 7.45, 12.418], [2.673, 3.234, 17.776], [6.29, 10.241, 12.083], [0.438, 1.432, 16.353], [5.67, 7.873, 16.601], [6.445, 4.153, 16.862], [1.743, 10.458, 13.826], [5.542, 10.591, 14.646]]}, "run_times": ["melt and quench of 2 cells with the learned potential PET-MAD, 64 runs (164 atoms): 3,076 to 6,267 s each on 4 vCPUs (AMD EPYC).", "r²SCAN relaxation, 128 runs (164 atoms): 103 to 547 s each on 16 vCPUs (AMD EPYC, Intel Xeon).", "HSE06 single point, 4 runs (164 atoms): 415 to 1,285 s each on 16 vCPUs (AMD EPYC, Intel Xeon)."]}